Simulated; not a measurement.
{"formula": "GaPaV2O8", "space_group": "Cmmm", "property": "magnetic ordering temperature, exchange couplings and magnons", "method": {"name": "r²SCAN fit to collinear orders' energies, with a classical Monte Carlo", "program": "The DFT code and UppASD 6.0.2", "known_error": "On insulators in our tests, it came within a quarter of the measured ordering temperature for 8 of 17, and was mostly too high."}, "notes": ["The couplings are from the energies of collinear orders, with the relaxed crystal held. 16 runs were made, in cells of up to 24 atoms. The k-meshes have 72 to 150 points.", "The magnons are from linear spin-wave theory without anisotropy.", "The Curie–Weiss temperature is much rougher than an ordering temperature, and can have the wrong sign where couplings compete.", "A coupling's neighbours are the number of such pairs that an atom of its first site has, on average.", "With the same couplings, quantum spins S would have mean-field and Curie–Weiss temperatures (S + 1)/S times as large as these classical ones.", "The values leave out spin–orbit coupling.", "The remaining notes are on the crystal's structure and ground state.", "Few compounds of Pa have been made, so a missing competing phase is likelier than usual.", "r²SCAN can choose the wrong magnetic order, or give one to a crystal that really has none."], "caution": "The crystal's structure or ground state is in some doubt; see the notes after the results.", "structure": {"cell": {"a": 6.424, "b": 6.58, "c": 6.342}, "sites": [["Ga", "2a", 0, 0, 0], ["Pa", "2d", 0, 0, 0.5], ["V", "4l", 0, 0.5, 0.2233], ["O", "4i", 0, 0.3054, 0], ["O", "4j", 0, 0.3168, 0.5], ["O", "8o", 0.2113, 0, 0.2262]], "relaxed_in": "r²SCAN", "starting_structure": "a calculated one from the Alexandria database"}, "values": {"neel_temperature_K": 16, "mean_field_temperature_K": 157, "curie_weiss_temperature_K": -136, "model_keeps_the_order": true, "magnon_bandwidth_meV": 41, "fastest_magnon_speed_km_per_s": 17, "slowest_magnon_speed_km_per_s": 7.3, "mean_spins_with_what_they_induce_μB": {"V": 1.0}, "chief_couplings": [{"pair": "V–V", "distance_Å": 2.83, "neighbours": 1, "spins": "opposed", "J_meV": -37.5}, {"pair": "V–V", "distance_Å": 3.51, "neighbours": 1, "spins": "parallel", "J_meV": 0.5}, {"pair": "V–V", "distance_Å": 4.6, "neighbours": 4, "spins": "parallel", "J_meV": 0.46}, {"pair": "V–V", "distance_Å": 5.4, "neighbours": 4, "spins": "opposed", "J_meV": 0.2}, {"pair": "V–V", "distance_Å": 5.78, "neighbours": 4, "spins": "parallel", "J_meV": 0.11}, {"pair": "V–V", "distance_Å": 6.34, "neighbours": 2, "spins": "opposed", "J_meV": -0.5}]}, "ground_state": {"method": "r²SCAN", "program": "dft", "energy_above_hull_meV_per_atom": 105, "magnetic_order": "antiferromagnetic"}, "notes_on_the_results": {"notes": ["They are fitted to E = −Σ J e·e over pairs of unit vectors, so a positive J favours parallel spins. There are 7 couplings, out to 6.4 Å, which take in those of longer bonds. Of the couplings, 1 is too small to tell from none, and taken as none. The fit misses the energies by 0.15 meV per spin, where those energies span 41 meV per spin.", "All of one atom's couplings add up to: V +40.6 meV. In such a sum each counts as positive where it favours this order. In the model, parallel spins lie 38 meV per spin above this order, with the structure held.", "In the model this order is stable against every small turn, so no spiral, canting or other order lies lower.", "The remaining notes are on the crystal's structure and ground state.", "Without a U, the gap in r²SCAN of a compound with moments on an open d shell can be several times too narrow."]}, "run_times": {"this_property": ["r²SCAN single point, 14 runs (24 atoms, spin-polarised): from 5 s (75 k-points) to 23 s (96 k-points) on 16 vCPUs, summing to 3.6 min.", "r²SCAN single point, 2 runs (12 atoms, 150 k-points, spin-polarised): 31 to 40 s each on 4 vCPUs (Intel Xeon).", "UppASD, classical Heisenberg Monte Carlo temperature scan with the model's ground state and spin waves (4 spins and 32 couplings per cell, supercells of some thousands of spins): 35 s on 16 vCPUs (AMD EPYC).", "Together these used 72 vCPU-minutes."]}}